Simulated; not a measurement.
{"material": "amorphous SiO₂/largely crystalline HfO₂ with an oxide layer of 50% Pb and 50% Sr", "family": "dipole layers between amorphous silica and largely crystalline hafnia", "design": {"dopant": "Sr", "codopant": "Pb", "share": 50}, "added_cations_1e14_per_cm2": {"Pb": 3.63, "Sr": 3.63}, "method": "Learned potentials made this structure. NEP89 quenched the two films, and PET-MAD relaxed them, and then, with every mass set to 25 u, melted the middle of the stack at 5000 K, held it at 3200 K for 4.5 ps, cooled it to 1400 K in 9 ps and then to 100 K, and relaxed it. r²SCAN at 500 eV (PAW, Γ point, dipole correction) then relaxed it for up to 12 steps, towards 0.12 eV/Å. Atoms tagged 0 stayed where the potentials put them, and those tagged 2 moved as one body. The undoped stacks' and crystalline oxides' values were calculated beforehand in the DFT code, with the same PAW files. A threshold shift is the vacuum step of a blank, which is the same stack with a layer of HfO₂, less this stack's.", "check_against_measurements": "This method missed its check: for six elements, differences between mean shifts were 0.32 V off, where 0.25 was allowed and predicting no change gives 0.44. That supports a large change's direction, and not its size. The other quantities are unchecked. No measured shift was compared for Pb. Measured with Sr alone, in other stacks: the most negative of five caps of unknown dose (Kirsch et al., Applied Physics Letters, 2008), whose shifts were 0.25 to 0.6 V in size (Sivasubramani et al., VLSI Symposium 2007).", "limits": "There is no silicon channel, gate metal or fixed charge, and the layer was put at the interface by hand. The potentials have no explicit long-range electrostatics. PET-MAD's energies favour large dipoles more than r²SCAN's do, so it probably exaggerates differences between layers. The slab's free faces can set its gap. The melt's height is fixed by an assumed volume for each oxide, which the added thickness mostly repeats.", "note": "This is one small glass. Its step scatters from glass to glass by 0.6 to 1.2 V, depending on the layer, so only the mean of many is a prediction. A state's shares are as the DFT code divides it among the atoms, and another division would give other shares.", "zero_of_the_shifts": "The blank only adds HfO₂ to HfO₂, which should shift nothing, yet its vacuum step lies 0.26 ± 0.05 V from that of the stack with no layer, for an unknown cause. So the zero of these shifts is unsure by about that much, and those from the blank were mostly more negative than the measured ones.", "threshold_shift_of_all_cells_V": {"mean": -1.064, "standard_error": 0.081, "cells": 126, "mean_from_the_stack_with_no_layer": -0.791}, "r2SCAN": {"vacuum_step_hafnia_less_silica_eV": -0.652, "slab_gap_eV": 3.682, "highest_filled_state_shares": {"O": 0.76, "Si": 0.0, "Hf": 0.03, "Pb": 0.19, "Sr": 0.02}, "lowest_empty_state_shares": {"O": 0.43, "Si": 0.02, "Hf": 0.07, "Pb": 0.42, "Sr": 0.05}, "threshold_shift_V": -1.734, "largest_force_left_eV_per_angstrom": 0.101, "dopants": {"Pb": {"effective_coordination_number": 3.39, "oxygen_bond_angstrom": 2.355, "share_of_its_oxygens_on_Si": 0.31, "share_of_its_oxygens_on_Hf": 0.69}, "Sr": {"effective_coordination_number": 4.22, "oxygen_bond_angstrom": 2.507, "share_of_its_oxygens_on_Si": 0.79, "share_of_its_oxygens_on_Hf": 0.14}}, "Si_O_Si_bridges": 43, "oxygens_on_one_Si": 10, "O_O_bonds": 0}, "structure_from_the_learned_potentials": {"cell_angstrom": [10.5, 10.5, 30.0], "elements": "O Si Si Si O O O Si O O O Si Si O Si O Si Si Si O Si O O Si O O O Si Si O O O O O Si O O Si O O Si O O O O Si O O Si O O O O Si O Si O O O Si Si O O Si O O O O O O O O Hf O O Hf O O O O Hf O O Hf Hf O Hf O O O Hf O Hf O O O O O Hf O Hf O O O Hf O O Hf O O Hf Hf O O Hf O O O O Hf Hf O O O O Hf O Hf O O Hf O O O Hf O O O Hf O Hf O O Hf Pb Pb O Sr O O Pb O Pb Sr O Sr O O Sr O", "tags": "1110001111100100011011100101100111000101100000110010101100000111001000012121221112122112221111122121211122121111212222112211112222121122222211211111111111111111", "positions_angstrom": [[5.061, 4.653, 14.415], [4.211, 5.403, 13.274], [6.402, 7.383, 9.447], [1.159, 3.825, 6.266], [6.919, 7.622, 6.281], [6.469, 1.469, 6.503], [10.038, 4.013, 10.143], [9.437, 2.599, 10.691], [8.486, 9.619, 13.889], [9.809, 1.324, 9.79], [3.933, 10.024, 11.624], [8.874, 3.632, 6.591], [10.361, 4.846, 8.766], [4.518, 2.026, 12.455], [3.841, 4.795, 6.069], [1.033, 4.197, 7.852], [7.846, 0.888, 7.18], [7.294, 0.855, 10.279], [4.684, 9.885, 10.182], [4.77, 3.497, 5.67], [6.766, 6.49, 12.129], [1.092, 0.906, 13.738], [3.79, 10.379, 14.164], [8.081, 8.376, 7.165], [1.217, 0.791, 8.502], [7.733, 5.641, 13.078], [1.856, 8.238, 7.683], [4.565, 0.411, 12.896], [0.338, 0.078, 9.641], [8.982, 2.022, 6.884], [10.392, 9.069, 9.135], [5.257, 5.912, 12.106], [5.426, 8.455, 10.171], [6.857, 8.073, 12.646], [2.26, 1.358, 7.4], [3.602, 4.779, 7.668], [3.718, 9.927, 8.893], [0.918, 7.466, 16.227], [2.317, 4.683, 5.477], [7.79, 2.365, 10.847], [3.475, 3.034, 11.645], [7.567, 8.204, 8.724], [1.594, 2.268, 6.251], [10.159, 4.002, 5.639], [4.715, 6.122, 5.748], [6.066, 3.047, 6.554], [3.196, 4.325, 12.547], [7.891, 10.194, 11.255], [0.318, 7.854, 8.159], [0.245, 6.421, 8.932], [0.87, 10.456, 11.199], [8.157, 9.908, 6.624], [2.118, 2.181, 11.471], [4.162, 3.597, 8.611], [10.11, 2.286, 12.131], [7.406, 9.644, 12.74], [7.372, 3.883, 6.029], [3.384, 2.216, 8.212], [7.768, 0.681, 8.766], [3.17, 9.232, 7.516], [5.41, 7.195, 6.758], [4.049, 3.629, 10.225], [7.133, 6.46, 10.536], [0.951, 1.296, 12.208], [5.585, 6.609, 8.273], [2.811, 0.039, 6.623], [5.682, 0.673, 10.188], [9.612, 7.793, 7.038], [8.996, 4.578, 7.914], [4.389, 8.449, 6.826], [5.712, 3.369, 8.125], [6.176, 0.19, 13.074], [4.282, 0.14, 24.094], [9.711, 1.908, 20.491], [5.754, 0.141, 22.709], [3.23, 0.165, 20.364], [2.989, 8.897, 24.466], [8.274, 7.139, 22.515], [5.141, 8.532, 17.201], [7.131, 8.977, 20.845], [0.649, 1.917, 18.954], [8.278, 3.64, 22.516], [1.868, 8.951, 20.881], [4.282, 3.64, 24.097], [6.866, 5.393, 23.001], [7.311, 3.472, 18.84], [0.627, 5.471, 19.024], [5.749, 7.141, 22.707], [0.183, 1.89, 24.517], [0.182, 8.891, 24.52], [5.855, 1.872, 19.357], [1.923, 3.662, 18.824], [8.651, 3.649, 20.409], [4.371, 8.766, 20.241], [1.903, 5.377, 20.822], [3.029, 0.141, 22.509], [5.43, 8.889, 24.522], [1.909, 7.249, 18.925], [9.534, 3.64, 24.098], [7.166, 0.2, 18.813], [1.616, 5.395, 22.995], [1.913, 1.908, 20.75], [0.801, 5.984, 16.951], [0.235, 7.436, 14.76], [1.619, 1.892, 22.994], [0.498, 7.144, 22.704], [9.82, 7.122, 18.914], [6.869, 1.89, 23.002], [4.412, 1.894, 20.768], [7.166, 1.862, 20.898], [5.915, 9.021, 18.948], [8.443, 7.145, 20.398], [5.754, 3.641, 22.71], [9.632, 8.91, 20.641], [1.618, 8.893, 22.993], [0.503, 0.142, 22.704], [0.18, 5.392, 24.52], [5.427, 5.392, 24.523], [7.16, 5.293, 20.817], [3.249, 3.651, 20.314], [9.532, 7.141, 24.097], [8.28, 0.134, 22.517], [4.338, 5.661, 19.992], [0.203, 8.728, 17.059], [9.847, 0.123, 18.767], [8.519, 0.135, 20.389], [3.027, 3.643, 22.513], [9.537, 0.138, 24.096], [8.24, 5.393, 24.471], [8.243, 1.893, 24.472], [0.519, 8.886, 19.144], [2.987, 5.397, 24.466], [1.887, 0.103, 18.867], [9.693, 5.369, 20.603], [6.867, 8.891, 23.0], [3.022, 7.15, 22.511], [0.501, 3.643, 22.705], [2.99, 1.894, 24.466], [4.279, 7.142, 24.095], [5.43, 1.89, 24.523], [3.126, 7.187, 20.463], [4.751, 3.5, 18.859], [8.24, 8.89, 24.473], [6.059, 5.185, 18.998], [8.478, 4.465, 16.809], [0.534, 2.887, 15.023], [9.928, 3.736, 18.657], [4.208, 6.303, 16.158], [2.451, 8.026, 16.029], [8.719, 2.884, 15.26], [3.484, 10.015, 16.567], [4.648, 0.32, 18.812], [9.371, 0.163, 16.467], [8.424, 7.375, 14.694], [6.904, 7.173, 19.031], [2.085, 8.618, 13.519], [3.399, 6.646, 13.84], [6.261, 5.377, 17.08], [6.925, 3.332, 13.577], [0.498, 1.668, 16.89]]}, "structure_after_r2SCAN": {"cell_angstrom": [10.5, 10.5, 30.0], "elements": "O Si Si Si O O O Si O O O Si Si O Si O Si Si Si O Si O O Si O O O Si Si O O O O O Si O O Si O O Si O O O O Si O O Si O O O O Si O Si O O O Si Si O O Si O O O O O O O O Hf O O Hf O O O O Hf O O Hf Hf O Hf O O O Hf O Hf O O O O O Hf O Hf O O O Hf O O Hf O O Hf Hf O O Hf O O O O Hf Hf O O O O Hf O Hf O O Hf O O O Hf O O O Hf O Hf O O Hf Pb Pb O Sr O O Pb O Pb Sr O Sr O O Sr O", "tags": "1110001111100100011011100101100111000101100000110010101100000111001000012121221112122112221111122121211122121111212222112211112222121122222211211111111111111111", "positions_angstrom": [[4.919, 4.769, 14.5], [4.122, 5.518, 13.32], [6.388, 7.407, 9.459], [1.159, 3.825, 6.266], [6.919, 7.622, 6.281], [6.469, 1.469, 6.503], [10.043, 4.035, 10.144], [9.413, 2.622, 10.666], [8.418, 9.81, 13.912], [9.81, 1.349, 9.77], [3.928, 10.129, 11.599], [8.874, 3.632, 6.591], [10.361, 4.846, 8.766], [4.481, 2.166, 12.416], [3.841, 4.795, 6.069], [1.033, 4.197, 7.852], [7.846, 0.888, 7.18], [7.278, 0.905, 10.266], [4.687, 9.933, 10.173], [4.77, 3.497, 5.67], [6.717, 6.648, 12.207], [1.121, 1.061, 13.727], [3.792, 10.551, 14.113], [8.081, 8.376, 7.165], [1.217, 0.791, 8.502], [7.696, 5.861, 13.194], [1.856, 8.238, 7.683], [4.558, 0.563, 12.842], [0.331, 0.093, 9.644], [8.982, 2.022, 6.884], [10.392, 9.069, 9.135], [5.228, 6.014, 12.199], [5.416, 8.498, 10.159], [6.756, 8.242, 12.67], [2.26, 1.358, 7.4], [3.602, 4.779, 7.668], [3.718, 9.927, 8.893], [1.049, 7.994, 16.175], [2.317, 4.683, 5.477], [7.773, 2.421, 10.78], [3.428, 3.156, 11.629], [7.567, 8.204, 8.724], [1.594, 2.268, 6.251], [10.159, 4.002, 5.639], [4.715, 6.122, 5.748], [6.066, 3.047, 6.554], [3.139, 4.45, 12.524], [7.884, 10.258, 11.245], [0.318, 7.854, 8.159], [0.245, 6.421, 8.932], [0.876, 10.518, 11.203], [8.157, 9.908, 6.624], [2.074, 2.295, 11.43], [4.162, 3.597, 8.611], [10.069, 2.319, 12.11], [7.371, 9.787, 12.746], [7.372, 3.883, 6.029], [3.384, 2.216, 8.212], [7.768, 0.681, 8.766], [3.17, 9.232, 7.516], [5.41, 7.195, 6.758], [4.02, 3.715, 10.207], [7.088, 6.535, 10.609], [0.938, 1.385, 12.189], [5.585, 6.609, 8.273], [2.811, 0.039, 6.623], [5.67, 0.728, 10.145], [9.612, 7.793, 7.038], [8.996, 4.578, 7.914], [4.389, 8.449, 6.826], [5.712, 3.369, 8.125], [6.162, 0.37, 13.003], [4.584, 0.798, 23.978], [9.991, 2.545, 20.385], [6.057, 0.799, 22.594], [3.523, 0.824, 20.25], [3.292, 9.555, 24.351], [8.577, 7.797, 22.399], [5.239, 9.04, 17.199], [7.402, 9.628, 20.724], [0.922, 2.543, 18.856], [8.58, 4.298, 22.4], [2.162, 9.597, 20.77], [4.584, 4.298, 23.981], [7.169, 6.051, 22.885], [7.608, 4.121, 18.666], [0.911, 6.101, 18.974], [6.052, 7.799, 22.591], [0.485, 2.548, 24.402], [0.485, 9.549, 24.404], [6.129, 2.522, 19.222], [2.217, 4.299, 18.711], [8.92, 4.288, 20.301], [4.66, 9.435, 20.166], [2.232, 6.028, 20.714], [3.331, 0.799, 22.393], [5.732, 9.547, 24.406], [2.201, 7.894, 18.815], [9.836, 4.298, 23.982], [7.442, 0.834, 18.673], [1.918, 6.053, 22.879], [2.21, 2.572, 20.63], [1.041, 6.526, 16.928], [0.201, 7.897, 14.805], [1.922, 2.55, 22.878], [0.8, 7.802, 22.588], [10.113, 7.759, 18.85], [7.172, 2.548, 22.886], [4.707, 2.564, 20.642], [7.449, 2.529, 20.763], [6.16, 9.664, 18.831], [8.718, 7.798, 20.292], [6.056, 4.299, 22.594], [9.909, 9.559, 20.564], [1.921, 9.551, 22.877], [0.806, 0.8, 22.588], [0.483, 6.05, 24.404], [5.73, 6.05, 24.407], [7.432, 5.94, 20.662], [3.547, 4.307, 20.18], [9.834, 7.799, 23.981], [8.582, 0.792, 22.401], [4.632, 6.366, 19.736], [0.504, 9.324, 17.015], [10.118, 0.744, 18.677], [8.784, 0.775, 20.273], [3.329, 4.301, 22.397], [9.839, 0.796, 23.98], [8.543, 6.051, 24.355], [8.545, 2.551, 24.356], [0.806, 9.525, 19.083], [3.289, 6.055, 24.35], [2.154, 0.746, 18.78], [9.98, 5.998, 20.529], [7.17, 9.549, 22.884], [3.325, 7.808, 22.395], [0.804, 4.301, 22.589], [3.293, 2.552, 24.35], [4.581, 7.8, 23.979], [5.733, 2.548, 24.407], [3.432, 7.842, 20.34], [5.05, 4.167, 18.719], [8.543, 9.548, 24.357], [6.372, 5.87, 18.793], [8.824, 4.867, 16.715], [0.673, 3.22, 14.816], [10.214, 4.366, 18.579], [4.191, 6.649, 16.168], [2.584, 8.473, 15.828], [8.867, 3.176, 15.252], [3.577, 10.447, 16.469], [4.92, 0.972, 18.697], [9.579, 0.684, 16.398], [8.339, 7.646, 14.859], [7.222, 7.845, 18.884], [2.085, 8.817, 13.413], [3.297, 6.771, 13.835], [6.564, 6.079, 16.864], [6.91, 3.607, 13.744], [0.704, 2.273, 16.797]]}, "run_times": ["melt and quench of 2 cells with the learned potential PET-MAD, 64 runs (160 atoms): 3,573 to 6,079 s each on 4 vCPUs (AMD EPYC, Intel Xeon).", "r²SCAN relaxation, 128 runs (160 atoms): 104 to 586 s each on 16 vCPUs (AMD EPYC, Intel Xeon).", "HSE06 single point, 4 runs (160 atoms): 405 to 635 s each on 16 vCPUs (AMD EPYC)."]}